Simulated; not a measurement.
{"formula": "C16H6N4O4", "space_group": "P2_1", "property": "relaxed structure and formation energy", "method": {"name": "r²SCAN+rVV10", "program": "dft", "known_error": "On molecular and organic crystals with hydrogen in our tests, none with a Hubbard U, it put 14 formation energies 0.1 eV per atom below their measured enthalpies, and made volumes 5% too small, on average. Its competing phases and elements may have used any of our builds. Put on one zero, their energies agreed within 0.13 meV per atom in nine of ten, but about one magnetic run in fifty ended in another state."}, "notes": ["The hull is built from a list of measured and predicted phases of these elements, in the same method. Most of those were relaxed by a learned potential and then loosely by DFT, which in a few left the potential's cell as it was.", "The formation energy leaves out zero-point energy, which matters with so much hydrogen.", "The cohesive energy is relative to free atoms, and not to free molecules.", "An organic compound can lie far above the hull and still keep, since its bonds change only over high barriers.", "The groups are judged by their atoms' distances, and leave out bonds to metals.", "A label such as C1 counts that element's sites, in the structure's order.", "The formation energy is relative to graphite, H₂ molecules, O₂ molecules and N₂ molecules.", "Our list of phases has no other structure of this formula, so none was compared."], "caution": "Some of these results are doubtful; see the notes after them.", "structure": {"cell": {"a": 3.67, "b": 8.433, "c": 20.164, "beta": 91.74}, "sites": [["C", "2a", 0.0025, 0, 0.1672], ["C", "2a", 0.017, 0.8674, 0.2103], ["C", "2a", 0.033, 0.9763, 0.5976], ["C", "2a", 0.0578, 0.5973, 0.2957], ["C", "2a", 0.0836, 0.2449, 0.6806], ["C", "2a", 0.0778, 0.4645, 0.3386], ["C", "2a", 0.1001, 0.3769, 0.7237], ["C", "2a", 0.1273, 0.9821, 0.1044], ["C", "2a", 0.1711, 0.1221, 0.5754], ["C", "2a", 0.156, 0.7192, 0.1865], ["C", "2a", 0.1741, 0.5882, 0.2298], ["C", "2a", 0.2024, 0.2541, 0.6145], ["C", "2a", 0.2457, 0.521, 0.6997], ["C", "2a", 0.2638, 0.838, 0.0798], ["C", "2a", 0.2745, 0.7086, 0.1204], ["C", "2a", 0.3243, 0.4433, 0.2076], ["H", "2a", 0.0224, 0.8757, 0.5646], ["H", "2a", 0.1037, 0.6133, 0.8169], ["H", "2a", 0.1842, 0.353, 0.3209], ["H", "2a", 0.3096, 0.3635, 0.5948], ["H", "2a", 0.3543, 0.8314, 0.0295], ["H", "2a", 0.3745, 0.5963, 0.102], ["O", "2a", 0.0422, 0.738, 0.9239], ["O", "2a", 0.1588, 0.0337, 0.4673], ["O", "2a", 0.2942, 0.1071, 0.0086], ["O", "2a", 0.4837, 0.2419, 0.4914], ["N", "2a", 0.1248, 0.1198, 0.0599], ["N", "2a", 0.2803, 0.1331, 0.5062], ["N", "2a", 0.3755, 0.6352, 0.679], ["N", "2a", 0.4556, 0.3257, 0.1911]], "relaxed_in": "r²SCAN+rVV10", "before_relaxation": {"source": "a measured one from the Crystallography Open Database", "space_group": "P2_1", "cell": {"a": 3.742, "b": 8.497, "c": 20.448, "beta": 90.6}, "sites": [["C", "2a", 0.0044, 0, 0.1667], ["C", "2a", 0.023, 0.8682, 0.2105], ["C", "2a", 0.0275, 0.9813, 0.5993], ["C", "2a", 0.0647, 0.6012, 0.2951], ["C", "2a", 0.0764, 0.2472, 0.6814], ["C", "2a", 0.0864, 0.4691, 0.3381], ["C", "2a", 0.0956, 0.3772, 0.7246], ["C", "2a", 0.1316, 0.9811, 0.1052], ["C", "2a", 0.1645, 0.1263, 0.5772], ["C", "2a", 0.1656, 0.7216, 0.1869], ["C", "2a", 0.1816, 0.5925, 0.2299], ["C", "2a", 0.195, 0.2569, 0.6154], ["C", "2a", 0.2451, 0.5231, 0.7006], ["C", "2a", 0.273, 0.8384, 0.0809], ["C", "2a", 0.2854, 0.711, 0.1212], ["C", "2a", 0.3319, 0.4467, 0.2073], ["H", "2a", 0.0149, 0.8923, 0.5704], ["H", "2a", 0.0948, 0.5987, 0.8195], ["H", "2a", 0.182, 0.3712, 0.3227], ["H", "2a", 0.2935, 0.3528, 0.5985], ["H", "2a", 0.3583, 0.8316, 0.0368], ["H", "2a", 0.376, 0.6128, 0.1051], ["O", "2a", 0.0465, 0.7334, 0.9237], ["O", "2a", 0.1603, 0.0391, 0.4701], ["O", "2a", 0.2897, 0.106, 0.0095], ["O", "2a", 0.4777, 0.2455, 0.4932], ["N", "2a", 0.1223, 0.1184, 0.0605], ["N", "2a", 0.2775, 0.1377, 0.5083], ["N", "2a", 0.3736, 0.6351, 0.6809], ["N", "2a", 0.459, 0.3307, 0.1899]]}}, "values": {"formation_energy_eV_per_atom": 0.063, "energy_above_hull_meV_per_atom": 483, "cohesive_energy_eV_per_atom": 5.53, "band_gap_eV": 1.42, "gap_is_direct": false, "least_direct_gap_eV": 1.54, "density_g_per_cm3": 1.69, "volume_Å3_per_atom": 10.4, "magnetic_order": "none", "covalent_groups_of_non_metals_per_formula_unit": {"C16H6N4O4": 1}, "dimensions_of_bonding": 0, "is_polar": true, "nearest_neighbours_Å": {"C–H": 1.08, "C–N": 1.16, "O–N": 1.22, "C–C": 1.36}, "neighbours": {"C1, C3, C6, C12, C14 and C15": "1 H at 1.08 Å and 2 C at 1.36 to 1.42 Å (C–C–C 118 to 121°)", "C2, C4, C5, C7, C10 and C11": "3 C at 1.41 to 1.44 Å", "C8 and C9": "2 C at 1.37 to 1.41 Å and 1 N at 1.47 Å", "C13 and C16": "1 N at 1.16 Å and 1 C at 1.42 Å (N–C–C 177 to 178°)", "H1, H2, H3, H4, H5 and H6": "1 C at 1.08 Å", "O1, O2, O3 and O4": "1 N at 1.22 to 1.23 Å", "N1 and N2": "2 O at 1.22 to 1.23 Å (125° apart) and 1 C at 1.47 Å", "N3 and N4": "1 C at 1.16 Å"}, "lowest_mixture_of_other_formulas": [{"formula": "C", "share_of_atoms": 0.467}, {"formula": "NH4HCO3", "space_group": "Pccn", "share_of_atoms": 0.333, "formation_energy_eV_per_atom": -0.965, "structure_is_from": "the Materials Project"}, {"formula": "C3H3O3N3", "space_group": "C2/c", "share_of_atoms": 0.133, "formation_energy_eV_per_atom": -0.711, "structure_is_from": "the Materials Project"}, {"formula": "N2", "space_group": "P4_2/mnm", "share_of_atoms": 0.067, "formation_energy_eV_per_atom": -0.047, "structure_is_from": "the Materials Project"}], "energy_above_that_mixture_meV_per_atom": 483}, "measured": ["Measured at 100 K: a = 3.742 Å, b = 8.497 Å, c = 20.448 Å and β = 90.60° (ACS omega, 2017; COD 4516872). The relaxed volume is 4.0% smaller. In the measured cell, the relaxed fractional coordinates put every atom but H within 0.07 Å of its measured place, and every H within 0.18 Å. A measured place of H is often rough, above all where it was found with X-rays, which hardly see H and put it too near the atom that it is bonded to.", "Measured: volume 10.83 Å³/atom (100 K, diffraction)."], "notes_on_the_results": {"notes": ["DFT reaches this structure both by itself and after a learned potential has taken the relaxation's first steps. No distortion of lower symmetry was looked for, except any that an order of spins or orbitals brings, so the crystal may be unstable against one.", "The strongest bonds, judged by their lengths, form separate C₁₆H₆O₄N₄ groups, and the shortest contact between those is H–N at 2.42 Å. Between atoms other than H it is O–O at 2.90 Å.", "No moments survive from a start with parallel spins.", "The band gap is indirect, from the zone-boundary point k = (0, 0.5, 0.5) to the zone-boundary point k = (0.5, 0.5, −0.5). The least direct gap lies at the zone-boundary point k = (0.5, 0.5, −0.5). Here k is in the reciprocal axes of the conventional cell.", "In our tests on crystals of molecules, so narrow a gap in r²SCAN+rVV10 was typically 25 to 40% narrower than HSE06's, which may itself be too narrow."]}, "run_times": {"relaxation_and_ground_state": ["The learned potential PET-MAD, first guess at the structure, which DFT may not use (60 atoms): 28 s on 4 vCPUs (Intel Xeon).", "r²SCAN+rVV10 single point, 2 runs (60 atoms, spin-polarised): 20 s (16 k-points) and 28 s (18 k-points) on 16 vCPUs (Intel Xeon).", "r²SCAN+rVV10 relaxation, 5 runs (60 atoms): from 21 s (12 k-points, 5 steps) to 47 s (60 k-points, 2 steps) on 16 vCPUs (Intel Xeon), summing to 2.5 min.", "r²SCAN+rVV10 single point with band energies, 3 runs (60 atoms, 16 k-points): from 21 s (bands at 21 k-points) to 38 s (bands at 52 k-points) on 16 vCPUs (Intel Xeon), summing to 84 s.", "Together these used 78 vCPU-minutes."]}}